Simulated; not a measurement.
{"formula": "Na3NdHo2Se6", "space_group": "C2/m", "property": "relaxed structure and formation energy", "method": {"name": "r²SCAN+rVV10", "program": "our DFT code"}, "notes": ["A learned potential took the relaxation's first steps, and DFT finished it. No distortion of lower symmetry was looked for, except any that an order of spins or orbitals brings, so the crystal may be unstable against one.", "The hull is built from a list of measured and predicted phases of these elements, in the same method. Most of those were relaxed by a learned potential and then loosely by DFT, which in a few left the potential's cell as it was.", "A label such as Na1 counts that element's sites, in the structure's order.", "The formation energy is relative to bcc Na, double hcp Nd, hcp Ho (taken without spin, though weak 5d moments would lower that metal by about 20 meV per atom in r²SCAN with 4f frozen) and trigonal Se.", "Our list of phases has no other structure of this formula, so none was compared.", "Nd and Ho are calculated as trivalent, with their 4f electrons held in the core, so those moments and levels are left out. Their PAW files are pslibrary's, regenerated with an added f projector that was set by agreement with VASP.", "Holding 4f in the core leaves false steps in formation energy from one lanthanide to the next. The energy above the hull mostly cancels these steps. A frozen 4f shell overstates the lanthanides' contraction. In our r²SCAN tests against measured cells, insulators' volumes were typically 2% too large with Pr or Nd and 1 to 2% too small with Dy to Tm, against 0.5% too large with Y, La or Lu.", "The gap in r²SCAN+rVV10 is usually too narrow, but the 4f levels that are left out, above all Pr's and Tb's, can really lie inside a wide gap, and make the real one narrower still."], "structure": {"cell": {"a": 7.167, "b": 12.416, "c": 7.275, "beta": 109.2}, "sites": [["Na", "2a", 0, 0, 0], ["Na", "4g", 0, 0.3351, 0], ["Nd", "2d", 0, 0.5, 0.5], ["Ho", "4h", 0, 0.1669, 0.5], ["Se", "4i", 0.2354, 0, 0.7348], ["Se", "8j", 0.2497, 0.3286, 0.7343]], "relaxed_in": "r²SCAN+rVV10", "before_relaxation": {"source": "a calculated one from the Alexandria database", "space_group": "C2/m", "cell": {"a": 7.243, "b": 12.547, "c": 7.416, "beta": 109.03}, "sites": [["Na", "2a", 0, 0, 0], ["Na", "4g", 0, 0.3347, 0], ["Nd", "2d", 0, 0.5, 0.5], ["Ho", "4h", 0, 0.1669, 0.5], ["Se", "4i", 0.2347, 0, 0.7313], ["Se", "8j", 0.2482, 0.3289, 0.7307]]}}, "values": {"formation_energy_eV_per_atom": -1.979, "energy_above_hull_meV_per_atom": 4, "band_gap_eV": 2.14, "gap_is_direct": false, "least_direct_gap_eV": 2.58, "density_g_per_cm3": 5.52, "volume_Å3_per_atom": 25.47, "magnetic_order_without_4f_moments": "none", "dimensions_of_bonding": 3, "is_polar": false, "nearest_neighbours_Å": {"Ho–Se": 2.85, "Nd–Se": 2.94, "Na–Se": 2.95}, "neighbours": {"Na1": "6 Se (2 at 2.95 and 4 at 3.03 Å) [NaSe₆ octahedron, angles 86 to 94°]", "Na2": "6 Se (2 at 2.97, 2 at 3.02 and 2 at 3.04 Å) [NaSe₆ octahedron, angles 86 to 95°]", "Nd": "6 Se at 2.94 Å [NdSe₆ octahedron]", "Ho": "6 Se (4 at 2.85 and 2 at 2.86 Å) [HoSe₆ octahedron]", "Se1": "2 Ho at 2.86 Å, 1 Nd at 2.94 Å and 3 Na (1 at 2.95 and 2 at 3.02 Å)", "Se2": "2 Ho at 2.85 Å, 1 Nd at 2.94 Å and 3 Na (1 at 2.97, 1 at 3.03 and 1 at 3.04 Å)"}, "lowest_mixture_of_other_formulas": [{"formula": "NaHoSe2", "space_group": "R-3m", "share_of_atoms": 0.667, "formation_energy_eV_per_atom": -1.994, "structure_is_from": "the Materials Project"}, {"formula": "NaNdSe2", "space_group": "R-3m", "share_of_atoms": 0.333, "formation_energy_eV_per_atom": -1.959, "structure_is_from": "the Materials Project"}], "energy_above_that_mixture_meV_per_atom": 4}, "notes_on_the_results": {"notes": ["Through its 6 Se, each Na shares edges with 6 Na, 2 Nd and 4 Ho, and corners with 2 Nd and 4 Ho. Through its 6 Se, Nd shares edges with 6 Na and 6 Ho, and corners with 6 Na. Through its 6 Se, Ho shares edges with 6 Na, 3 Nd and 3 Ho, and corners with 6 Na.", "No moments survive from a start with parallel spins.", "The band gap is indirect, from Γ to the zone-boundary point k = (0.5, 0.5, −0.5). The least direct gap lies at the zone-boundary point k = (0.5, 0.5, −0.5). Here k is in the reciprocal axes of the conventional cell."], "on_the_method": {"known_error": "On compounds with a large volume per atom in our tests, it missed measured formation enthalpies by 0.06 eV per atom and volumes by 1.7% on average. Its competing phases and elements may have used any of our builds. Put on one zero, their energies agreed within 0.13 meV per atom in nine of ten, but about one magnetic run in fifty ended in another state."}}, "run_times": {"relaxation_and_ground_state": ["The learned potential PET-OMat, first guess at the structure, which DFT may not use (12 atoms): 8 s on 4 vCPUs (AMD EPYC).", "Our DFT code, r²SCAN+rVV10 single point (12 atoms, 40 k-points, spin-polarised): 19 s on 4 vCPUs (Intel Xeon).", "Our DFT code, r²SCAN+rVV10 single point (12 atoms, 135 k-points): 11 s on 16 vCPUs (Intel Xeon).", "Our DFT code, r²SCAN+rVV10 relaxation (12 atoms, 40 k-points, 5 steps): 9 s on 16 vCPUs (Intel Xeon).", "Our DFT code, r²SCAN+rVV10 single point with band energies, 2 runs (12 atoms, 36 k-points): 7 s (bands at 34 k-points) and 21 s (bands at 79 k-points) on 16 vCPUs (Intel Xeon).", "Our DFT code, r²SCAN+rVV10 single point with band energies (12 atoms, 36 k-points, bands at 8 k-points): 14 s on 4 vCPUs (Intel Xeon).", "Together these used 16 vCPU-minutes."]}}